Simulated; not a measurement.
{"material": "amorphous SiO₂/largely crystalline HfO₂ with an oxide layer of C, at 3.6×10¹⁴ cations/cm²", "family": "thinner and thicker dipole layers between amorphous silica and largely crystalline hafnia", "design": {"dopant": "C", "codopant": null, "share": 50, "cations": 4}, "added_cations_1e14_per_cm2": {"C": 3.63}, "method": "Learned potentials made this structure. NEP89 quenched the two films, and PET-MAD relaxed them, and then, with every mass set to 25 u, melted the middle of the stack at 5000 K, held it at 3200 K for 4.5 ps, cooled it to 1400 K in 9 ps and then to 100 K, and relaxed it. r²SCAN at 500 eV (PAW, Γ point, dipole correction) then relaxed it for up to 12 steps, towards 0.12 eV/Å. Atoms tagged 0 stayed where the potentials put them, and those tagged 2 moved as one body. The undoped stacks' and crystalline oxides' values were calculated beforehand in the DFT code, with the same PAW files. A threshold shift is the vacuum step of a blank, which is the same stack with a layer of HfO₂, less this stack's. In trials with C alone, at eight cations a cell, no chain of bonds joined the silica to the hafnia in 12 of 16 cells. The shift of such a cell is that of two separate faces with the oxide between them, and not of a bonded gate stack. About half of the carbon was free CO₂. The blank's layer has as many cations as this one. What HSE06 adds to the blank is taken from a blank with eight. No cell was tested for whether bonds still join the silica to the hafnia.", "check_against_measurements": "At this dose the method failed its check. With La, Al and Y, mean shifts from the blank were 0.165 V off, where predicting no shift gives 0.166, though the three came out in the measured order. From the stack with no layer, which wasn't the check's zero, they were 0.05 V off. The measured values were interpolated or scaled from other doses, and the other elements and quantities are unchecked at this one. No measured shift was compared for C.", "limits": "There is no silicon channel, gate metal or fixed charge, and the layer was put at the interface by hand. The potentials have no explicit long-range electrostatics. PET-MAD's energies favour large dipoles more than r²SCAN's do, so it probably exaggerates differences between layers. The slab's free faces can set its gap. The melt's height is fixed by an assumed volume for each oxide, which the added thickness mostly repeats.", "note": "This is one small glass. Its step scatters from glass to glass by 0.6 to 1.2 V, depending on the layer, so only the mean of many is a prediction. A state's shares are as the DFT code divides it among the atoms, and another division would give other shares.", "zero_of_the_shifts": "The blank only adds HfO₂ to HfO₂, which should shift nothing, yet its vacuum step lies 0.21 ± 0.05 V from that of the stack with no layer, for an unknown cause. So the zero of these shifts is unsure by about that much, and those from the blank were mostly more negative than the measured ones.", "r2SCAN": {"vacuum_step_hafnia_less_silica_eV": -0.711, "slab_gap_eV": 4.309, "highest_filled_state_shares": {"O": 0.95, "Si": 0.0, "Hf": 0.02, "C": 0.03}, "lowest_empty_state_shares": {"O": 0.42, "Si": 0.0, "Hf": 0.56, "C": 0.01}, "threshold_shift_V": -0.957, "largest_force_left_eV_per_angstrom": 0.104, "dopants": {"C": {"effective_coordination_number": 2.18, "oxygen_bond_angstrom": 1.189, "share_of_its_oxygens_on_Si": 0.11, "share_of_its_oxygens_on_Hf": 0.33}}, "Si_O_Si_bridges": 47, "oxygens_on_one_Si": 2, "O_O_bonds": 0}, "structure_from_the_learned_potentials": {"cell_angstrom": [10.5, 10.5, 28.0], "elements": "O O O Si O O Si O O Si Si Si O O Si Si O Si O Si O Si Si Si O O Si O Si O O O Si Si O O Si O O Si O O Si O O O O O O O O O O Si O Si Si O O Si O O O O O O O O Si O O O O O O O Hf Hf Hf Hf Hf Hf O Hf O Hf O O O O Hf O Hf O O O Hf O O Hf O O O O O O Hf Hf O O O O Hf Hf O O O O O O O O O O Hf O O O O O Hf Hf Hf Hf O Hf O Hf O O O O O Hf O C O C O C O O O O O C", "tags": "100100001000001110111101111100100010100001000010111100110001100001110101211222212111111212221122221122111111212121212111212221212211222212121221111111111111", "positions_angstrom": [[1.369, 10.481, 12.763], [1.394, 6.51, 7.26], [8.62, 4.161, 5.002], [0.508, 6.752, 10.871], [8.257, 10.079, 8.542], [5.277, 7.773, 5.474], [3.845, 8.242, 6.042], [9.301, 0.424, 6.441], [5.428, 8.243, 9.975], [4.896, 7.31, 8.753], [1.675, 0.043, 8.628], [8.517, 4.153, 8.13], [9.757, 8.275, 7.174], [2.667, 0.768, 7.591], [8.506, 10.273, 10.166], [7.077, 2.542, 10.873], [5.786, 2.412, 11.846], [6.628, 7.547, 6.328], [4.175, 6.07, 9.581], [2.868, 0.28, 13.428], [4.116, 2.089, 9.842], [6.6, 7.988, 11.083], [4.367, 3.67, 6.045], [4.504, 7.983, 13.08], [10.018, 10.239, 10.741], [9.736, 5.931, 11.543], [8.311, 5.338, 10.964], [0.914, 8.179, 11.557], [2.022, 5.938, 5.877], [6.277, 7.185, 7.895], [7.829, 8.976, 10.837], [3.202, 4.806, 5.911], [3.911, 0.792, 6.58], [8.727, 9.536, 7.092], [6.519, 2.775, 9.347], [3.847, 7.892, 7.646], [0.959, 9.811, 11.339], [3.892, 2.138, 5.622], [4.679, 3.568, 7.634], [0.535, 7.675, 7.98], [0.061, 2.708, 6.171], [7.925, 3.821, 11.481], [7.195, 4.681, 5.673], [7.486, 8.92, 6.26], [1.434, 8.998, 8.224], [0.747, 5.16, 5.16], [4.814, 1.701, 17.141], [3.81, 9.864, 5.8], [0.013, 7.086, 9.377], [7.899, 1.153, 10.779], [5.953, 8.373, 12.495], [3.446, 1.545, 12.489], [7.202, 4.192, 7.211], [10.064, 4.243, 5.822], [7.14, 6.443, 11.19], [3.446, 5.687, 11.024], [5.148, 2.332, 8.563], [7.341, 6.294, 5.612], [0.371, 0.977, 8.427], [4.205, 2.535, 11.43], [2.018, 10.397, 10.217], [2.702, 7.331, 5.288], [9.688, 4.899, 7.273], [8.979, 2.593, 8.247], [5.714, 4.137, 5.195], [1.825, 5.805, 10.869], [3.771, 4.137, 11.471], [8.407, 5.092, 9.393], [9.943, 1.676, 7.295], [3.858, 6.782, 12.169], [5.21, 1.019, 7.576], [3.637, 9.341, 13.153], [9.948, 0.863, 22.998], [1.21, 9.707, 17.315], [9.933, 1.926, 19.125], [1.199, 3.256, 20.982], [2.952, 4.673, 21.463], [1.199, 2.01, 22.57], [8.205, 7.255, 22.573], [10.124, 5.569, 17.636], [6.451, 4.674, 21.462], [8.169, 3.11, 18.812], [6.456, 1.871, 19.086], [8.17, 8.463, 18.922], [6.318, 8.752, 15.349], [2.93, 0.533, 17.105], [4.627, 9.749, 17.366], [8.21, 8.504, 20.99], [1.29, 6.87, 17.328], [1.201, 5.784, 21.182], [9.952, 9.919, 21.476], [1.203, 8.505, 20.99], [1.24, 2.942, 18.819], [9.996, 9.702, 19.324], [9.955, 8.551, 22.952], [2.95, 8.553, 22.946], [8.2, 2.008, 22.568], [2.949, 3.306, 22.938], [0.746, 4.388, 13.713], [6.249, 5.65, 17.505], [9.95, 3.304, 22.943], [4.7, 0.535, 21.179], [8.201, 1.735, 17.283], [10.003, 5.562, 15.274], [6.396, 9.698, 19.307], [6.632, 7.188, 18.736], [4.607, 8.38, 18.835], [2.936, 5.724, 17.847], [4.702, 5.788, 21.175], [4.532, 6.912, 17.397], [6.448, 3.304, 22.934], [8.219, 4.75, 17.399], [2.949, 9.921, 21.472], [6.418, 0.474, 17.606], [2.955, 6.11, 22.991], [2.906, 7.127, 19.275], [8.203, 0.531, 21.183], [1.075, 1.682, 17.178], [6.612, 1.141, 15.022], [4.605, 4.42, 17.359], [2.95, 0.865, 22.994], [9.731, 7.202, 18.706], [1.198, 0.533, 21.185], [4.698, 3.261, 20.979], [6.45, 9.922, 21.471], [9.999, 4.442, 19.294], [6.452, 6.111, 22.99], [2.961, 1.84, 18.828], [8.206, 3.256, 20.982], [8.203, 5.784, 21.179], [9.948, 0.513, 17.662], [4.691, 2.967, 18.793], [4.699, 2.011, 22.564], [4.704, 7.257, 22.569], [9.951, 6.109, 22.995], [9.952, 4.671, 21.467], [8.209, 9.714, 17.392], [1.202, 7.256, 22.574], [6.428, 4.398, 19.264], [6.453, 8.553, 22.943], [2.921, 9.622, 19.297], [4.702, 8.51, 20.987], [6.448, 0.864, 22.992], [1.246, 8.373, 18.811], [2.866, 0.574, 15.021], [9.576, 9.586, 14.764], [6.622, 3.456, 14.89], [0.131, 4.968, 14.485], [9.785, 0.116, 15.276], [6.611, 2.304, 14.945], [1.275, 4.38, 17.363], [9.379, 8.572, 14.265], [6.602, 6.56, 15.703], [2.946, 4.357, 19.359], [4.833, 7.261, 14.532], [5.967, 7.601, 15.228]]}, "structure_after_r2SCAN": {"cell_angstrom": [10.5, 10.5, 28.0], "elements": "O O O Si O O Si O O Si Si Si O O Si Si O Si O Si O Si Si Si O O Si O Si O O O Si Si O O Si O O Si O O Si O O O O O O O O O O Si O Si Si O O Si O O O O O O O O Si O O O O O O O Hf Hf Hf Hf Hf Hf O Hf O Hf O O O O Hf O Hf O O O Hf O O Hf O O O O O O Hf Hf O O O O Hf Hf O O O O O O O O O O Hf O O O O O Hf Hf Hf Hf O Hf O Hf O O O O O Hf O C O C O C O O O O O C", "tags": "100100001000001110111101111100100010100001000010111100110001100001110101211222212111111212221122221122111111212121212111212221212211222212121221111111111111", "positions_angstrom": [[1.223, 10.541, 12.681], [1.394, 6.51, 7.26], [8.62, 4.161, 5.002], [0.458, 6.746, 10.851], [8.257, 10.079, 8.542], [5.277, 7.773, 5.474], [3.845, 8.242, 6.042], [9.301, 0.424, 6.441], [5.422, 8.255, 9.951], [4.896, 7.31, 8.753], [1.675, 0.043, 8.628], [8.517, 4.153, 8.13], [9.757, 8.275, 7.174], [2.667, 0.768, 7.591], [8.464, 10.246, 10.159], [7.038, 2.514, 10.878], [5.72, 2.427, 11.816], [6.628, 7.547, 6.328], [4.155, 6.069, 9.537], [2.725, 0.363, 13.29], [4.084, 2.121, 9.803], [6.586, 7.97, 11.062], [4.367, 3.67, 6.045], [4.393, 8.113, 12.916], [9.985, 10.24, 10.67], [9.693, 5.922, 11.531], [8.267, 5.318, 10.967], [0.862, 8.175, 11.526], [2.022, 5.938, 5.877], [6.277, 7.185, 7.895], [7.852, 8.904, 10.802], [3.202, 4.806, 5.911], [3.911, 0.792, 6.58], [8.727, 9.536, 7.092], [6.519, 2.753, 9.342], [3.847, 7.892, 7.646], [0.902, 9.801, 11.287], [3.892, 2.138, 5.622], [4.679, 3.568, 7.634], [0.535, 7.675, 7.98], [0.061, 2.708, 6.171], [7.902, 3.791, 11.475], [7.195, 4.681, 5.673], [7.486, 8.92, 6.26], [1.434, 8.998, 8.224], [0.747, 5.16, 5.16], [4.371, 1.874, 16.796], [3.81, 9.864, 5.8], [-0.026, 7.076, 9.354], [7.82, 1.098, 10.807], [5.892, 8.442, 12.414], [3.314, 1.64, 12.394], [7.202, 4.192, 7.211], [10.064, 4.243, 5.822], [7.082, 6.412, 11.192], [3.395, 5.718, 10.964], [5.148, 2.332, 8.563], [7.341, 6.294, 5.612], [0.371, 0.977, 8.427], [4.146, 2.589, 11.38], [2.008, 10.38, 10.209], [2.702, 7.331, 5.288], [9.688, 4.899, 7.273], [8.979, 2.593, 8.247], [5.714, 4.137, 5.195], [1.772, 5.797, 10.822], [3.751, 4.19, 11.425], [8.378, 5.081, 9.395], [9.943, 1.676, 7.295], [3.778, 6.875, 12.045], [5.21, 1.019, 7.576], [3.53, 9.467, 12.916], [9.523, 1.095, 22.552], [0.715, 9.865, 16.869], [9.506, 2.144, 18.7], [0.774, 3.488, 20.536], [2.526, 4.905, 21.017], [0.773, 2.243, 22.124], [7.779, 7.487, 22.127], [9.696, 5.75, 17.159], [6.026, 4.906, 21.017], [7.76, 3.308, 18.372], [6.062, 2.096, 18.65], [7.75, 8.667, 18.486], [6.052, 9.093, 15.069], [2.539, 0.664, 16.914], [4.282, 9.904, 16.965], [7.785, 8.737, 20.544], [0.859, 7.048, 16.862], [0.775, 6.016, 20.737], [9.526, 10.151, 21.03], [0.777, 8.737, 20.544], [0.823, 3.163, 18.398], [9.561, 9.905, 18.897], [9.529, 8.784, 22.506], [2.525, 8.786, 22.5], [7.775, 2.24, 22.122], [2.523, 3.538, 22.492], [0.662, 4.073, 13.612], [5.849, 5.847, 17.145], [9.524, 3.536, 22.497], [4.274, 0.767, 20.733], [7.798, 1.954, 16.836], [9.684, 5.432, 14.783], [6.005, 9.922, 18.877], [6.183, 7.394, 18.396], [4.22, 8.55, 18.407], [2.518, 5.928, 17.383], [4.277, 6.02, 20.729], [4.151, 7.087, 16.98], [6.022, 3.537, 22.488], [7.796, 4.92, 16.962], [2.523, 10.154, 21.026], [6.017, 0.67, 17.178], [2.53, 6.343, 22.545], [2.472, 7.359, 18.792], [7.777, 0.764, 20.738], [0.706, 1.848, 16.822], [6.109, 1.366, 14.67], [4.212, 4.613, 16.922], [2.524, 1.097, 22.548], [9.295, 7.404, 18.208], [0.772, 0.765, 20.739], [4.272, 3.493, 20.534], [6.024, 10.154, 21.025], [9.599, 4.672, 18.838], [6.026, 6.343, 22.544], [2.552, 2.072, 18.515], [7.78, 3.488, 20.536], [7.777, 6.016, 20.733], [9.531, 0.724, 17.249], [4.282, 3.184, 18.378], [4.273, 2.243, 22.118], [4.278, 7.49, 22.123], [9.525, 6.341, 22.549], [9.526, 4.903, 21.022], [7.818, 9.929, 16.969], [0.776, 7.488, 22.128], [6.01, 4.621, 18.844], [6.028, 8.785, 22.497], [2.482, 9.869, 18.781], [4.276, 8.742, 20.541], [6.022, 1.097, 22.546], [0.775, 8.547, 18.344], [2.647, 0.648, 14.848], [9.313, 9.904, 14.33], [6.015, 3.686, 14.55], [-0.062, 4.74, 14.203], [9.401, 0.461, 14.826], [6.054, 2.532, 14.608], [0.855, 4.56, 16.903], [9.223, 8.874, 13.824], [6.519, 6.949, 15.528], [2.518, 4.6, 18.91], [4.674, 7.448, 14.388], [5.795, 7.91, 15.026]]}, "run_times": ["melt and quench of 2 cells with the learned potential PET-MAD, 64 runs (156 atoms): 2,138 to 4,787 s each on 4 vCPUs (AMD EPYC, Intel Xeon).", "r²SCAN relaxation, 121 runs (156 atoms): 128 to 679 s each on 16 vCPUs (AMD EPYC, Intel Xeon).", "HSE06 single point, 3 runs (156 atoms): 426 to 552 s each on 16 vCPUs (AMD EPYC)."]}